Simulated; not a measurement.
{"formula": "Ca2InN2", "space_group": "C2/m", "property": "Bader charges", "method": {"name": "r²SCAN, with Bader's analysis of the density", "program": "our DFT code", "known_error": "In our tests on over 100 crystals, our DFT code's and VASP's mean charges of an element differed by 0.01 e in the median, and by about 0.3 e at most, in perchlorates, where our DFT code's match a calculation with all the electrons."}, "notes": ["Sites are numbered by element in the order of the structure's list, and are given only where an element's atoms differ by 0.05 e or more.", "A Bader charge is not an oxidation state: in a salt it's usually smaller, and in an alloy it also counts how the atoms share the space.", "Our own script averages the atoms' charges, and gives any maximum of the density on a bond between two like atoms of a non-metal or metalloid to those atoms.", "Electrons between the atoms, as in an electride, count as an atom's unless the density has a maximum there."], "caution": "The crystal's structure or ground state is in some doubt; see the notes after the results.", "structure": {"cell": {"a": 11.184, "b": 4.956, "c": 6.886, "beta": 114.45}, "sites": [["Ca", "4i", 0.0173, 0, 0.2418], ["Ca", "4i", 0.3341, 0, 0.9233], ["In", "4i", 0.3459, 0, 0.3943], ["N", "4i", 0.174, 0, 0.0964], ["N", "4i", 0.4909, 0, 0.724]], "relaxed_in": "r²SCAN", "starting_structure": "a calculated one from the Alexandria database"}, "values": {"mean_charges_e": {"Ca": 1.41, "In": 0.6, "N": -1.71}, "charges_of_unlike_sites_e": {"N1": -1.75, "N2": -1.68}, "mean_basin_volumes_Å3": {"Ca": 13.2, "In": 26.2, "N": 17.1}}, "ground_state": {"method": "r²SCAN", "program": "our DFT code", "energy_above_hull_meV_per_atom": 115, "magnetic_order": "ferromagnetic", "kind_of_order_is_decided_in_this_method": false}, "notes_on_the_results": {"notes": ["The remaining notes are on the crystal's structure and ground state.", "The magnetic order is undecided, since the lowest states are too close to rank with confidence. DFT often gives a metal weak moments that the real one lacks, so this one's may not be real."]}, "run_times": {"this_property": ["Our DFT code, r²SCAN single point with Bader charges (10 atoms, 480 k-points, spin-polarised): 32 s on 16 vCPUs (AMD EPYC)."]}}